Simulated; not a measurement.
{"title": "A matched pair for the selective deposition of Mo: MoO₂Cl₂, with butanal as the inhibitor, on TaN(100) and on HfO₂", "precursor": "MoO₂Cl₂ [dichlorodioxomolybdenum]", "inhibitor": "butanal", "series": ["Selective deposition: MoO₂Cl₂ [dichlorodioxomolybdenum], after butanal, on two surfaces. The first is each member in turn, and the second is amorphous HfO₂ with 6.7 OH per nm²", "Selective deposition: MoO₂Cl₂ [dichlorodioxomolybdenum], after each inhibitor, on two surfaces. The first is bare cubic TaN(100), distorted, and the second is amorphous HfO₂ with 6.7 OH per nm²"], "method": "Plane-wave PAW DFT, on periodic slabs. Learned potentials quenched any glass and proposed the poses and paths, and r²SCAN+rVV10 refined the lowest, so it gives the structures, bond lengths and charges. The other functionals' energies are single points on those structures, with hybrids only where the slab has a gap. A lower pose or path may exist, and only a few sorts of first reaction were searched. On a layer those were up to three sorts at what is left of the surface, and one attack on the inhibitor.", "known_errors": "Such calculations failed our test of whether they predict a measured selectivity. A kinetic rule, which we fixed beforehand, turned their energies into a call of growth on one surface, on the other, or with no selectivity. It was right for 22 of 50 published cases (44%), where always saying “no selectivity” is right for 25. Of the 25 selective cases it got 6 and had 3 backwards, and it called 9 of the other 25 selective. Where all the functionals agreed it was right for 19 of 38. On 24 further cases it got 11, as does that same guess. This tests the slabs, the energies and that rule together, and says nothing of any one energy's accuracy. The simpler comparisons of rates that are given here weren't tested themselves, and neither they nor the methods' agreement should be read as a forecast of whether or where a film grows. Each surface is one small, ideal patch, which is taken to stay as it is. A rate is that of the most reactive site that was found, however scarce, so a face with few such sites can seem as reactive as one with many. Steps, grain boundaries, dirt, later reactions, the precursor's decomposition in the gas and the growth of nuclei are left out, so a ratio of first steps' rates isn't a film's selectivity. This method's transition states missed our check against measurements: r²SCAN+rVV10 put 18 of 19, mostly of small molecules on silicon and metals, lower against the gas than experiments do, and was off by 0.38 eV on average (76% of their mean size, or 3.7 decades in a rate at 250 °C), and rev-vdW-DF2 by 0.30 eV (59%). A second check judged r²SCAN+rVV10's mean errors by pass marks that we fixed beforehand. Its measurements are mostly of small molecules, and its desorptions mostly of weakly bound ones, near 200 K. The 55 free-energy barriers to desorption from metals were 22% off, mostly too high, which passes, but is no better than guessing one value for all (rev-vdW-DF2 was 30% off, mostly too low, and misses). Without Au and Ag r²SCAN+rVV10's error is 32%, which would miss. The 31 on bare oxides and graphite were 18% off, which passes (rev-vdW-DF2 was 29% off, and misses). The 20 prefactors of desorption were 1.5 decades off, mostly too high, which only just passes, but is no better than guessing one value for all. The 16 free-energy barriers to a first reaction on metals were 26% off, mostly too low, which misses (rev-vdW-DF2 was 26% off, mostly too low, and misses). The 14 free-energy barriers to a layer's decomposition on metals were 51% off, mostly too high, which misses, and is no better than guessing one value for all (rev-vdW-DF2 was 50% off, and misses). The worst was four times too high, in a perfect layer that left its fragments no free site, and 3 more layers gave no value. The 10 chances that a precursor reacts at a collision were 4.2 decades off, too high in 8, which misses, and is no better than guessing one value for all (rev-vdW-DF2 was 4.0 decades off, too high in 8, and misses). About half of those references are our estimates from the dose that saturates a face, whereas the calculation is for its best site. The 12 chances that H₂ or CH₄ reacts at a collision with a metal were 1.6 decades off, too high in 12, which passes (rev-vdW-DF2 was 1.0 decades off, too high in 10, and passes). The 43 full layers' densities were 27% off, which misses. On metals the outcome was right for 42 of 43 molecules that react on heating, and 18 of 27 that leave whole, which misses. Another 5 of its slowest cases hadn't ended. No rate was checked for a precursor of Mo, Ru or Hf, on a native oxide, or for any precursor on a layer. The TaN(100) slab isn't in its lowest form. The values here count from the slab as it was prepared, unless they say otherwise. We didn't test whether a state has taken a lower form. Our TaN(100) has only three planes, which may be too few. ", "definitions": "Energies are electronic ones, in eV, with no zero-point term. A binding energy, a top and a reaction energy count from the surface and the molecule apart, and are negative where they lie lower. A reaction's top is its highest saddle, or what stands in for one, and its products may lie higher still. Its barrier is that top above the whole molecule's bound state, as it's given. No barrier was searched between that state and the gas or a path's start, so the desorption barrier is taken as the binding's size. A reaction's values are those of the site where its path was followed, and its product may lie lower at another. A table of the fastest reaction's rates takes each method's own fastest at each temperature. But on a layer each reaction's way in from the gas was followed too, and gives the top where it's the harder step. A star marks what is bound to the surface, and ·H a molecule or ligand that has taken up a hydrogen.", "rates": {"about": "Rates are by transition-state theory, from each named method's energies on r²SCAN+rVV10's structures, with a value for each temperature. The spread is the range of the methods' logarithms. rev-vdW-DF2 and optB88-vdW are close kin, so their agreement shows little. Gases are ideal, with their translation, rigid rotation, symmetry number and spin. Calculated vibrations are r²SCAN+rVV10's harmonic ones, of the whole molecule and of the surface's light atoms that it engages. A small imaginary one counts as real, and any under 50 cm⁻¹ is raised to that. Vibrations from the clean face are r²SCAN+rVV10's harmonic ones for the same sort of state without the inhibitor, so they leave out any entropy that crowding takes. Estimated vibrations come from a rule of ours, which turns a gas's rigid motions into soft vibrations and is fitted to calculated ones, so their prefactors are only typical ones. On 919 calculated states, most of them outside that fit, it misses the free energy's thermal part by 12% on average (about 13-fold in a rate at 280 °C), and by far more with bulky ligands, so it's shifted to match a like calculated state where there is one. Every site is taken to cover 0.2 nm², to match the calculated one, to ignore its neighbours and to trap each molecule that strikes it while it's empty. Desorption follows from that by detailed balance. “At once” marks a constant over kT/h, about 10¹³ s⁻¹, where this theory fails and no spread is given. A reaction's rate is how fast an unreacted site is converted for good, if that were its only reaction. A product can fall back until its by-product leaves, or until a further step uses it up, which is assumed to take a second. Only the time that a site spends unreacted is counted, unless a reaction's note says otherwise, so a rate can exceed that step's. An H atom that splits off an arriving molecule on a metal is assumed not to return. The rate includes the wait for a molecule, so it can't exceed the collisions, and methods that all reach that limit may still differ on the barrier. Tunnelling, other conformers and a weakly bound molecule's free gliding are left out, so the spread isn't the whole error. These are single steps on an ideal face, and not rates of growth.", "celsius": [250, 400, 550], "pressures_Pa": {"precursor": 10, "inhibitor": 100}}, "surfaces": {"TaN(100)": {"is": "bare cubic TaN(100), distorted", "note": "Real cubic TaN has vacancies. This perfect, thin slab distorts, which lifts one top N in four and lowers the energy by about 0.17 eV for each top Ta. That pattern is this cell's, not a measured one, and an adsorbate can change it.", "work_function_eV": {"r²SCAN+rVV10": 3.34}}, "HfO₂": {"is": "amorphous HfO₂ with 6.7 OH per nm²", "note": "This is one patch of 1.2 nm² of one glass, whose sites differ from each other and from other patches'.", "slab's_band_edges_from_the_vacuum_eV": {"r²SCAN+rVV10": {"highest_filled": -5.69, "lowest_empty": -1.4}, "HSE06-D3(BJ)": {"highest_filled": -6.39, "lowest_empty": -1.07}}}}, "precursor_on_the_clean_surfaces": {"HfO₂": {"cell": "1.19 nm², 105 atoms before the gas, 1×1 k-points and 540 eV", "doubts": ["Some of these results are doubtful; see the notes after them."], "whole_molecule": {"held_by": "2 bonds between its Mo and the face's O, 1 bond between its O and the face's Hf, 1 hydrogen bond between its Cl and the face's H and 1 hydrogen bond between its O and the face's H", "shortest_distances_Å": {"its Mo to the face's O": 2.07, "its O to the face's Hf": 2.21, "its Cl to the face's H": 2.14}, "its_most_stretched_bond": "Mo–Cl, by 9%", "bader_charge_of_the_bound_molecule_e": -0.22, "binding_energy_eV": {"r²SCAN+rVV10": -1.92, "rev-vdW-DF2": -1.5, "optB88-vdW": -1.7, "HSE06-D3(BJ)": -1.88, "ωB97M-V": -1.86, "spread": "0.42 eV (22%)"}, "vibrations": "calculated", "desorption": {"log10_prefactor_per_second_at_400_C": 18.1, "log10_rate_constant_per_second": {"r²SCAN+rVV10": [0.8, 4.7, 7.1], "rev-vdW-DF2": [4.8, 7.8, 9.7], "optB88-vdW": [3.0, 6.4, 8.5], "HSE06-D3(BJ)": [1.3, 5.0, 7.4], "ωB97M-V": [1.4, 5.1, 7.5], "spread": [4.0, 3.1, 2.6]}}}, "fastest_reaction_by_r²SCAN+rVV10_at_400_C": {"equation": "O–H* + MoO₂Cl₂ → O–MoO₂Cl* + HCl", "doubts": ["Some of these results are doubtful; see the notes after them."], "sort": "exchange of its Cl with the face's O–H", "lengths_at_its_top_Å": {"O–H, parting": 1.37, "H–Cl, forming": 1.44, "Mo–O, forming": 1.89}, "reaction_energy_with_the_by_product_in_the_gas_eV": {"r²SCAN+rVV10": -1.02, "rev-vdW-DF2": -0.77, "optB88-vdW": -0.89, "HSE06-D3(BJ)": -1.1, "ωB97M-V": -1.01, "spread": "0.33 eV (32%)"}, "the_same_with_the_product_settled_to_a_lower_form_which_the_rates_do_not_use_eV": {"r²SCAN+rVV10": -1.22, "rev-vdW-DF2": -0.93, "optB88-vdW": -1.05, "HSE06-D3(BJ)": -1.31, "ωB97M-V": -1.21, "spread": "0.38 eV (31%)"}, "desorption_barrier_of_the_by_product_eV": {"r²SCAN+rVV10": 0.36, "rev-vdW-DF2": 0.33, "optB88-vdW": 0.36, "HSE06-D3(BJ)": 0.38, "ωB97M-V": 0.28, "spread": "0.10 eV (28%)"}, "vibrations": "calculated", "log10_prefactor_per_second_at_400_C": 12.4, "notes_on_the_results": {"doubts": ["An approximate top stands in for its transition state, so its rate is rough.", "Its top is a saddle that a separate search of ours found, and wasn't converged again here."]}}, "other_reactions": [{"equation": "MoO₂Cl₂ → MoO₂Cl* + Cl*", "doubts": ["Some of these results are doubtful; see the notes after them."], "notes_on_the_results": {"doubts": ["At 400 °C its product mostly falls back.", "One of its bonds parts where no saddle was located, so its saddle is that of another stage.", "Its saddle is very loose, or another motion's."]}}, {"equation": "O–H* + MoO₂Cl₂ → O–MoOCl₂(OH)*", "doubts": ["Some of these results are doubtful; see the notes after them."], "notes_on_the_results": {"doubts": ["At 400 °C its product mostly falls back.", "Its reaction energy is that of a lower form of the product, to which no way was calculated."]}}], "notes_on_the_results": {"doubts": ["D3's coefficients for Mo switch near these structures, by a step of about 0.09 eV for each such atom, so HSE06-D3(BJ)'s values are less sure."]}}}, "inhibitor_on_the_clean_surfaces": {"TaN(100)": {"cell": "1.54 nm², 96 atoms before the gas, 3×3 k-points and 540 eV", "doubts": ["Some of these results are doubtful; see the notes after them."], "whole_molecule": {"held_by": "1 bond between its O and the face's Ta and 1 bond between its C and the face's Ta", "shortest_distances_Å": {"its O to the face's Ta": 1.91, "its C to the face's Ta": 2.27}, "its_most_stretched_bond": "C–O, by 21%", "bader_charge_of_the_bound_molecule_e": -1.06, "binding_energy_eV": {"r²SCAN+rVV10": -2.88, "rev-vdW-DF2": -2.28, "optB88-vdW": -2.6, "spread": "0.60 eV (21%)"}, "vibrations": "calculated", "desorption": {"log10_prefactor_per_second_at_400_C": 19.1, "log10_rate_constant_per_second": {"r²SCAN+rVV10": [-7.7, -1.7, 2.1], "rev-vdW-DF2": [-2.0, 2.8, 5.7], "optB88-vdW": [-5.1, 0.4, 3.8], "spread": [5.7, 4.5, 3.6]}}}, "fastest_reaction_by_r²SCAN+rVV10_at_400_C": {"equation": "butanal → C₄H₇O* + H*, by C–H scission, on the face's metal atoms", "doubts": ["Some of these results are doubtful; see the notes after them."], "sort": "scission of one of its C–H bonds on the face's metal atoms", "lengths_at_its_top_Å": {"C–H, parting": 1.73}, "bader_charge_of_the_gas's_atoms_at_its_end_e": -1.14, "vibrations": "calculated and estimated", "log10_prefactor_per_second_at_400_C": 14.4, "notes_on_the_results": {"doubts": ["By r²SCAN+rVV10 at 400 °C its H could return within a second, so its rate holds only if that H is carried off.", "Another proposed path, which might be lower, came to nothing in DFT."]}}, "other_reactions": [{"equation": "butanal → C₄H₇O* + H*, by C–H scission, with the H going to the face's N", "no_result": "DFT followed it, but its top, its product or its rate was unsound, so its values are left out. As calculated it wasn't clearly faster than those that are given, though it might be."}], "notes_on_the_results": {"doubts": ["The bound molecule has a bond far longer than in the gas (C–O, by 21%), so it's only loosely called whole.", "The single point of the bound molecule, whose energy is the one used, lies 0.05 eV below the run that made its structure, so the two are probably in different electronic states."]}}, "HfO₂": {"cell": "1.19 nm², 105 atoms before the gas, 1×1 k-points and 540 eV", "whole_molecule": {"held_by": "1 bond between its O and the face's Hf", "shortest_distances_Å": {"its O to the face's Hf": 2.38}, "bader_charge_of_the_bound_molecule_e": 0.0, "binding_energy_eV": {"r²SCAN+rVV10": -1.22, "rev-vdW-DF2": -1.01, "optB88-vdW": -1.24, "HSE06-D3(BJ)": -1.23, "ωB97M-V": -1.28, "spread": "0.27 eV (22%)"}, "vibrations": "calculated", "desorption": {"log10_prefactor_per_second_at_400_C": 17.5, "log10_rate_constant_per_second": {"r²SCAN+rVV10": [7.1, 9.4, 10.9], "rev-vdW-DF2": [9.1, 11.0, 12.2], "optB88-vdW": [7.0, 9.3, 10.8], "HSE06-D3(BJ)": [7.0, 9.4, 10.9], "ωB97M-V": [6.5, 9.0, 10.5], "spread": [2.6, 2.0, 1.7]}}}, "fastest_reaction_by_r²SCAN+rVV10_at_400_C": {"equation": "butanal → C₄H₇O* + H*, as an enolate", "doubts": ["Some of these results are doubtful; see the notes after them."], "sort": "loss of a proton from the carbon next to its C=O", "lengths_at_its_top_Å": {"C–H, parting": 1.37, "H–O, forming": 1.28, "O–Hf, forming": 2.19}, "bader_charge_of_the_gas's_atoms_at_its_end_e": -0.1, "reaction_energy_eV": {"r²SCAN+rVV10": -0.99, "rev-vdW-DF2": -0.76, "optB88-vdW": -0.91, "HSE06-D3(BJ)": -1.02, "ωB97M-V": -0.86, "spread": "0.26 eV (26%)"}, "vibrations": "calculated", "log10_prefactor_per_second_at_400_C": 12.6, "notes_on_the_results": {"doubts": ["By r²SCAN+rVV10 at 400 °C its product mostly falls back, so its rate rests on the assumed further step, and would be higher if that is quicker.", "Its reaction energy is that of a lower form of the product, to which no way was calculated."]}}, "other_reactions": [{"equation": "butanal → butanal*, bound by its C and its O", "r²SCAN+rVV10": {"reaction_energy_eV": -0.92}, "notes_on_the_results": {"doubts": ["At 400 °C its product mostly falls back."]}}, {"equation": "O–H* + butanal → O–(butanal·H)*", "r²SCAN+rVV10": {"reaction_energy_eV": -0.75}, "notes_on_the_results": {"doubts": ["At 400 °C its product mostly falls back.", "A neighbouring proton served, and at the path's end its group hasn't got the reacting group's own in return."]}}]}}, "inhibitor_layers": {"TaN(100)": {"form": "a layer of whole butanal molecules (butanal → butanal*)", "doubts": ["Some of these results are doubtful; see the notes after them."], "molecules_in_the_cell": 6, "molecules_per_nm2": 3.9, "height_Å": 4.5, "bonds_to_the_face": {"C–Ta": {"for_each_molecule": 1.0, "mean_Å": 2.27}, "O–Ta": {"for_each_molecule": 1.0, "mean_Å": 1.92}}, "share_of_the_face_hidden_from_above": 0.96, "widest_opening_from_above_Å": 0.8, "widest_opening_with_one_missing_Å": 2.7, "energy_of_adding_the_first_eV": {"r²SCAN+rVV10": -2.69, "rev-vdW-DF2": -2.3, "optB88-vdW": -2.45, "spread": "0.39 eV (14%)"}, "notes_on_the_results": {"doubts": ["The program warned of the clean slab (uncompensated moments).", "The single point of the layer with a hole lies 0.05 eV below its relaxation's last energy, so the two are in unlike electronic states."]}}, "HfO₂": {"no_layer": "No layer was built, since by r²SCAN+rVV10 the whole molecule leaves within a second even at 100 °C, and no reaction that was found would leave a lasting product within an hour at 1 kPa and up to 400 °C."}}, "precursor_on_a_layer_with_one_molecule_missing": {"TaN(100)": {"note": "These take the layer as given, though r²SCAN+rVV10 doesn't show it to stay at 400 or 550 °C.", "cell": "1.54 nm², with 161 atoms in the slab and its layer, 3×3 k-points and a cutoff of 540 eV", "not_searched": ["No further reaction was searched, since in the learned potential the precursor reacts freely with the face itself.", "The products of scission of its Mo–Cl bond didn't keep their bonds as DFT relaxed them."], "whole_molecule": {"held_by": "bonding of its O to the face's Ta, bonding of its Cl to the face's Ta, bonding of its Mo to the face's N and bonding of its Mo to an inhibitor's O", "shortest_distances_Å": {"its Cl to the face's Ta": 2.51, "its O to the face's Ta": 1.86}, "height_of_its_Mo_above_the_undisturbed_layer's_highest_heavy_atom_Å": -2.3, "bader_charge_of_the_bound_molecule_e": -1.64, "binding_energy_eV": {"r²SCAN+rVV10": -4.8, "rev-vdW-DF2": -4.1, "optB88-vdW": -4.37, "spread": "0.70 eV (15%)"}, "vibrations": "estimated", "desorption": {"log10_prefactor_per_second_at_400_C": 19.8, "log10_rate_constant_per_second": {"r²SCAN+rVV10": [-25.7, -15.6, -9.2], "rev-vdW-DF2": [-19.0, -10.3, -4.8], "optB88-vdW": [-21.6, -12.3, -6.5], "spread": [6.7, 5.3, 4.4]}}}, "fastest_reaction_by_r²SCAN+rVV10_at_400_C": {"equation": "MoO₂Cl₂ → its products* (Mo–Cl parted)", "doubts": ["Some of these results are doubtful; see the notes after them."], "sort": "the reaction of a pose as DFT relaxed it", "vibrations": "estimated", "notes_on_the_results": {"doubts": ["No barrier was found on the path to its product. By r²SCAN+rVV10 at 400 °C its product mostly falls back, so its rate rests on the assumed further step, and would be higher if that is quicker.", "That nothing hinders its way from the gas is the learned potential's finding alone."]}}}}, "comparison": {"about": "These are calculated steps on ideal slabs, and no forecast of whether or where a film grows, even where the methods agree. A rule that we built on such steps called 22 of 50 published cases of selective deposition rightly (44%), where always saying “no selectivity” gets 25. What follows comes from the same states as the rates above. The precursor's uptake is how often an empty site gains it for at least a second. Where the bound molecule stays that long, every collision is assumed to count, less any that a calculated saddle before that state turns back. Otherwise it's the collisions times the chance of its likeliest reaction that leaves its central atom there. It has a range where a product can fall back or carry that atom off, or where the whole molecule, if it ignored its neighbours, would fill most sites but leaves within a second, as the further step that uses that state up takes a second or no time. Where r²SCAN+rVV10 has a by-product leave within that second, its calculated exit is the further step, and gives no range. By our own criterion the inhibitor stays where a lone molecule takes the layer's form within 100 s at 100 Pa, and then can't return to the gas within a second. A form that loses an H to a metal, or an acidic one to a bare metallic nitride's N or a metal's adsorbed O (whose hop to the metal is assumed), stays instead unless it's over 0.2 eV uphill in free energy, with that H adsorbed or gone as H₂ at 0.1 Pa, and always where we lack the H's energy. The layer is then taken to be complete, unless heat removes one of its molecules, or takes one over the top of a scission on a metal (other than a β hydrogen's), within a second, which may only thin it, and the precursor then has no rate. Nor has it where a form that wouldn't last crosses such a top, or loses one of two fragments other than H, sooner than it returns to the gas. Otherwise, where no form stays the surface is taken to be clean, though a few molecules may still break there, and where only another form does, whose layer wasn't calculated, the precursor has no rate. A layer is full by our own cut-off on what a further molecule gains, and a missing molecule's site is as it was before the inhibitor came. Further bonds, cross-links and reactions of a molecule's leftover ligands are left out, and only a few sorts of loss were searched. A form that has given off a by-product is assumed not to return, though on a hydroxylated oxide it might, by taking a neighbouring OH's proton.", "the_inhibitor's_fate": {"TaN(100)": {"r²SCAN+rVV10": ["stays", "is thinned by heat", "stays in another form"], "rev-vdW-DF2": ["is thinned by heat", "stays in another form", "stays in another form"], "optB88-vdW": ["stays", "stays in another form", "stays in another form"]}, "HfO₂": {"r²SCAN+rVV10": ["doesn't stay", "doesn't stay", "doesn't stay"], "rev-vdW-DF2": ["doesn't stay", "doesn't stay", "doesn't stay"], "optB88-vdW": ["doesn't stay", "doesn't stay", "doesn't stay"], "HSE06-D3(BJ)": ["doesn't stay", "doesn't stay", "doesn't stay"], "ωB97M-V": ["doesn't stay", "doesn't stay", "doesn't stay"]}}, "log10_of_the_precursor's_uptake_on_TaN(100)_over_that_on_HfO₂": {"without the inhibitor": {"r²SCAN+rVV10": [0.0, 0.0, 0.0], "rev-vdW-DF2": [0.0, 0.0, 0.1], "optB88-vdW": [0.0, 0.0, 0.0], "spread": [0.0, 0.0, 0.1]}}, "at_400_C": {"the inhibitor": "By r²SCAN+rVV10, on TaN(100) the inhibitor is thinned by heat, and on HfO₂ it doesn't stay. On TaN(100) the full layer's last molecule desorbs in about 10^-4 s. On HfO₂ the inhibitor might stay by a reaction that was only partly calculated. By rev-vdW-DF2 and optB88-vdW, on TaN(100) it stays in another form.", "without the inhibitor": "By r²SCAN+rVV10, on TaN(100) the precursor binds by 6.8 eV and stays, and is assumed to be taken up at every collision, which is an upper limit, as any barrier on its way in is left out. On HfO₂ the precursor is taken up by reacting (O–H* + MoO₂Cl₂ → O–MoO₂Cl* + HCl), at very roughly 10^4 s⁻¹. On HfO₂ the top is approximate, so the rate is rough. Its calculated uptake is within tenfold on the two by all 3 methods. It's over 1 s⁻¹ on both by all 3 methods."}}}